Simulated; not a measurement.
{"formula": "MgRh2Si2", "space_group": "I4/mmm", "property": "Bader charges", "method": {"name": "r²SCAN, with Bader's analysis of the density", "program": "our DFT code", "known_error": "In our tests on over 100 crystals, our DFT code's and VASP's mean charges of an element differed by 0.01 e in the median, and by about 0.3 e at most, in perchlorates, where our DFT code's match a calculation with all the electrons."}, "notes": ["A Bader charge is not an oxidation state: in a salt it's usually smaller, and in an alloy it also counts how the atoms share the space.", "Our own script averages the atoms' charges, and gives any maximum of the density on a bond between two like atoms of a non-metal or metalloid to those atoms.", "Electrons between the atoms, as in an electride, count as an atom's unless the density has a maximum there."], "values": {"mean_charges_e": {"Mg": 1.66, "Rh": -1.24, "Si": 0.41}, "mean_basin_volumes_Å3": {"Mg": 6.4, "Rh": 20.9, "Si": 14.8}}, "structure": {"cell": {"a": 4.02, "c": 9.619}, "sites": [["Mg", "2a", 0, 0, 0], ["Rh", "4d", 0, 0.5, 0.25], ["Si", "4e", 0, 0, 0.3781]], "relaxed_in": "r²SCAN", "starting_structure": "a calculated one from the Alexandria database"}, "ground_state": {"method": "r²SCAN", "program": "our DFT code", "energy_above_hull_meV_per_atom": 33, "magnetic_order": "none"}, "run_times": {"this_property": ["Our DFT code, r²SCAN single point with Bader charges (5 atoms, 1,125 k-points): 20 s on 4 vCPUs (AMD EPYC)."]}}